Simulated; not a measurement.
{"formula": "CaSc2Ru", "space_group": "P4/mmm", "property": "Bader charges", "method": {"name": "r²SCAN, with Bader's analysis of the density", "program": "our DFT code", "known_error": "In our tests on over 100 crystals, our DFT code's and VASP's mean charges of an element differed by 0.01 e in the median, and by about 0.3 e at most, in perchlorates, where our DFT code's match a calculation with all the electrons."}, "notes": ["A Bader charge is not an oxidation state: in a salt it's usually smaller, and in an alloy it also counts how the atoms share the space.", "Our own script averages the atoms' charges, and gives any maximum of the density on a bond between two like atoms of a non-metal or metalloid to those atoms.", "Electrons between the atoms, as in an electride, count as an atom's unless the density has a maximum there."], "caution": "Some of these results are doubtful; see the notes after them.", "structure": {"cell": {"a": 3.265, "c": 9.037}, "sites": [["Ca", "1a", 0, 0, 0], ["Sc", "2h", 0.5, 0.5, 0.3331], ["Ru", "1b", 0, 0, 0.5]], "relaxed_in": "r²SCAN", "starting_structure": "a calculated one from the Alexandria database"}, "values": {"mean_charges_e": {"Ca": null, "Sc": 0.89, "Ru": -2.46}, "mean_basin_volumes_Å3": {"Ca": 19.5, "Sc": 20.0, "Ru": 32.8}, "electrons_outside_the_atoms_per_formula_unit": null}, "ground_state": {"method": "r²SCAN", "program": "our DFT code", "energy_above_hull_meV_per_atom": 84, "magnetic_order": "none"}, "notes_on_the_results": {"notes": ["The density has maxima away from the nuclei, whose 0.32 electrons per formula unit belong to no atom.", "Some are so faint that a small change of the density could remove them. Ca has +0.99 e with them and about +0.68 without, so its charge is not settled.", "The basins leave out 4% of the cell, where the density is under 0.001 electrons per bohr³ or belongs to no atom."]}, "run_times": {"this_property": ["Our DFT code, r²SCAN single point with Bader charges (4 atoms, 2,250 k-points): 10 s on 4 vCPUs (AMD EPYC)."]}}